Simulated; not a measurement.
{"formula": "SmMnSi2", "space_group": "Cmcm", "property": "altermagnetism and spin splitting", "method": {"name": "r²SCAN", "program": "our DFT code", "known_error": "Its classing of a given order agreed with a second analysis for all 137 antiferromagnets in our tests, so it is as sure as the calculated order and structure."}, "notes": ["The class leaves out the moments of the 4f electrons that are held in the core, and so holds only while those have no order of their own.", "The remaining notes are on the crystal's structure and ground state.", "Sm is calculated as trivalent, with its 4f electrons held in the core, so their moment and levels are left out. Its PAW file is pslibrary's, regenerated with an added f projector that was set by agreement with VASP.", "r²SCAN can give a metal moments that are too large, or that the real one lacks, and can choose the wrong order."], "caution": "The crystal's structure or ground state is in some doubt; see the notes after the results.", "structure": {"cell": {"a": 4.088, "b": 17.444, "c": 4.026}, "sites": [["Sm", "4c", 0, 0.1002, 0.25], ["Mn", "4c", 0, 0.7504, 0.25], ["Si", "4c", 0, 0.3278, 0.25], ["Si", "4c", 0, 0.4652, 0.25]], "relaxed_in": "r²SCAN", "starting_structure": "a calculated one from the Materials Project"}, "values": {"is_altermagnet_without_4f_moments": false, "largest_spin_moment_within_a_sphere_without_4f_moments_μB": 3.1}, "ground_state": {"method": "r²SCAN", "program": "our DFT code", "energy_above_hull_meV_per_atom": 0, "magnetic_order_without_4f_moments": "antiferromagnetic"}, "notes_on_the_results": {"notes": ["In the calculated order, spins are opposed in half of the Mn–Mn pairs at 2.87 Å and in none at 4.03 Å. The real crystal's pattern can be another.", "It isn't an altermagnet, since a translation takes one spin's atoms to the other's, which makes the two spins' bands the same at every k-point. None of the orders that were searched is one.", "The remaining notes are on the crystal's structure and ground state.", "In its magnetic order, a distortion shifts atoms by up to 0.03 Å, which is averaged out in the structure that is given."]}}